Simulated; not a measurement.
{"formula": "Cs3BaMn2F9", "space_group": "P-3m1", "property": "magnetocrystalline anisotropy and orbital moments", "method": {"name": "r²SCAN with spin–orbit coupling, in the projected form, by second variation", "program": "dft", "known_error": "On insulators with first-row d³ or high-spin d⁵ ions in our tests, it missed the measured anisotropy by up to 0.35 meV per magnetic atom. On eight of those in the DFT code, second variation missed by up to 0.13 meV, which was half of that crystal's measured value, and gave the wrong sign for one with a tiny anisotropy. r²SCAN has no unique form for spins that can tilt. On 60 random magnets with small cells, in the DFT code but with older PAW data and coarser k-meshes, the spin–orbit part in its multicollinear form, which we trust less, differed from the projected form's by a median of 21%, and had the other sign for 6. In the projected form, second variation came within 10% of self-consistent runs for 56 of the 58 of those that had both."}, "notes": ["The anisotropy is for 0 K, and includes the dipolar energy. We haven't tested the orbital moments against measurements.", "An element's sites are numbered as they come in the structure.", "The remaining notes are on the crystal's structure and ground state.", "In our tests on five chlorides and bromides, the gap in r²SCAN with a U was up to 1.5 eV too narrow. We have tested no fluoride, whose gap may be several eV too narrow.", "r²SCAN+U can choose the wrong magnetic order, or give one to a crystal that really has none."], "caution": "Some of these results are doubtful; see the notes after them.", "structure": {"cell": {"a": 6.388, "c": 7.986}, "sites": [["Cs", "1a", 0, 0, 0], ["Cs", "2d", "1/3", "2/3", 0.3169], ["Ba", "1b", 0, 0, 0.5], ["Mn", "2d", "1/3", "2/3", 0.8519], ["F", "3e", 0.5, 0, 0], ["F", "6i", 0.1807, 0.8193, 0.6946]], "relaxed_in": "r²SCAN+U (U = 1.7 eV on Mn)", "starting_structure": "a calculated one from the Alexandria database"}, "values": {"anisotropy_constant_MJ_per_m3": -0.017, "anisotropy_energy_meV_per_magnetic_atom": -0.015, "easy_plane_at_right_angles_to": "c", "direction_is_clear_of_the_known_error": false, "orbital_moments_μB": {"spins along c": {"Mn": 0.002}, "spins along a": {"Mn": 0.002}}}, "ground_state": {"method": "r²SCAN+U", "program": "dft", "energy_above_hull_meV_per_atom": 33, "magnetic_order": "antiferromagnetic"}, "notes_on_the_results": {"notes": ["In the calculated order, spins are opposed in all of the Mn–Mn pairs at 4.38 Å. The real crystal's pattern can be another.", "Spin–orbit coupling is added to the collinear state by second variation. In r²SCAN the spin moments within atomic spheres are Mn ±4.23, F2 ±0.03 μB. This calculation leaves out the U, so its moments and gap differ from the ground state's. Without spin–orbit coupling, and on a rough k-mesh, the gap is about 3.9 eV.", "The spins come out lying in the plane at right angles to c. Along c they cost 0.0150 meV per magnetic atom more, so K = −0.0170 MJ/m³. K is less than semilocal functionals usually miss by in an insulator, so which direction is easier isn't settled.", "In meV per magnetic atom, the energy along a less that along c is made of −0.0025 from spin–orbit coupling in second variation and −0.0125 from the dipolar fields between the atoms (without a sample's shape). Half the change in each element's spin–orbit energy is Cs −0.0009, Ba +0.0003, Mn −0.0024, F +0.0005. That splits what two elements cause together equally between them, and would add up to the first part if second order were exact.", "Orbital moments are means over a site's atoms, projected on orthogonalised (Löwdin) atomic orbitals, in second variation, and positive where parallel to the atom's spin.", "The dipolar part is summed over the spin density of the run without spin–orbit coupling. It leaves out each atom's field on itself, taking an atom to be all the points that lie nearest to it. With touching spheres as the atoms, it would be −0.0114 meV per magnetic atom, in place of −0.0125.", "In its projected form, r²SCAN sees the spin density only along the direction that is being tested, so a tilt of the spins away from that direction has no exchange field.", "The finest k-mesh has 288 points, with a smearing of 0.05 eV. The directions are compared by their free energies at that smearing. The PAW data and the cutoff, of 627 eV, are the defaults of the DFT code.", "The remaining notes are on the crystal's structure and ground state.", "In rougher runs, whose k-points may differ, another magnetic order lies only 2.8 meV per Mn above the one that is given, and has a gap in r²SCAN+U that is about 0.4 eV narrower."]}, "run_times": {"this_property": ["r²SCAN single point (15 atoms, 36 k-points, spin-polarised): 38 s on 4 vCPUs (Intel Xeon).", "NumPy and SciPy, dipolar sum over the spin density: 28 s on 4 vCPUs (Intel Xeon).", "r²SCAN single point with force-theorem magnetic anisotropy, continued from the converged state, 2 runs (15 atoms, 36 k-points, spin-polarised): 92 s and 4.9 min (288-point k-mesh for the non-self-consistent bands) on 4 vCPUs (Intel Xeon).", "Together these used 30 vCPU-minutes."]}}